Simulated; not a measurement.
{"material": "amorphous SiO₂/largely crystalline HfO₂ with an oxide layer of 50% Eu and 50% Zr", "family": "dipole layers between amorphous silica and largely crystalline hafnia", "design": {"dopant": "Zr", "codopant": "Eu", "share": 50}, "added_cations_1e14_per_cm2": {"Eu": 3.63, "Zr": 3.63}, "method": "Learned potentials made this structure. NEP89 quenched the two films, and PET-MAD relaxed them, and then, with every mass set to 25 u, melted the middle of the stack at 5000 K, held it at 3200 K for 4.5 ps, cooled it to 1400 K in 9 ps and then to 100 K, and relaxed it. r²SCAN in VASP at 420 eV (PAW, Γ point, dipole correction) then relaxed it for up to 12 steps, towards 0.12 eV/Å. Atoms tagged 0 stayed where the potentials put them, and those tagged 2 moved as one body. A threshold shift is the vacuum step of a blank, which is the same stack with a layer of HfO₂, less this stack's. The learned potential is poor for open 4f shells, so it melted Y in place of Eu, and only the DFT relaxation tells the two apart. There Eu is trivalent, with its 4f electrons held in the core, so their levels are left out of the gap. Our DFT code has no PAW file of Eu, Gd or Yb with 4f in the core, so VASP calculated these cells. The undoped ones are our DFT code's.", "check_against_measurements": "This method missed its check: for six elements, differences between mean shifts were 0.32 V off, where 0.25 was allowed and predicting no change gives 0.44. That supports a large change's direction, and not its size. The other quantities are unchecked. No measured shift was compared for Eu. No measured shift was compared for Zr.", "limits": "There is no silicon channel, gate metal or fixed charge, and the layer was put at the interface by hand. The potentials have no explicit long-range electrostatics. PET-MAD's energies favour large dipoles more than r²SCAN's do, so it probably exaggerates differences between layers. The slab's free faces can set its gap. The melt's height is fixed by an assumed volume for each oxide, which the added thickness mostly repeats.", "note": "This is one small glass. Its step scatters from glass to glass by 0.6 to 1.2 V, depending on the layer, so only the mean of many is a prediction. A state's shares are of its weight inside VASP's PAW spheres, and another division would give other shares.", "zero_of_the_shifts": "The blank only adds HfO₂ to HfO₂, which should shift nothing, yet its vacuum step lies 0.26 ± 0.05 V from that of the stack with no layer, for an unknown cause. So the zero of these shifts is unsure by about that much, and those from the blank were mostly more negative than the measured ones.", "threshold_shift_of_all_cells_V": {"mean": -0.274, "standard_error": 0.07, "cells": 127, "mean_from_the_stack_with_no_layer": -0.013}, "r2SCAN": {"vacuum_step_hafnia_less_silica_eV": -1.517, "slab_gap_eV": 4.251, "highest_filled_state_shares": {"O": 0.92, "Si": 0.0, "Hf": 0.03, "Eu": 0.04, "Zr": 0.0}, "lowest_empty_state_shares": {"O": 0.12, "Si": 0.0, "Hf": 0.85, "Eu": 0.01, "Zr": 0.02}, "threshold_shift_V": -0.274, "largest_force_left_eV_per_angstrom": 0.227, "dopants": {"Eu": {"effective_coordination_number": 5.74, "oxygen_bond_angstrom": 2.326, "share_of_its_oxygens_on_Si": 0.3, "share_of_its_oxygens_on_Hf": 0.7}, "Zr": {"effective_coordination_number": 5.06, "oxygen_bond_angstrom": 2.061, "share_of_its_oxygens_on_Si": 0.25, "share_of_its_oxygens_on_Hf": 0.75}}, "Si_O_Si_bridges": 42, "oxygens_on_one_Si": 12, "O_O_bonds": 0}, "structure_from_the_learned_potentials": {"cell_angstrom": [10.5, 10.5, 29.0], "elements": "O O Si O Si O Si O O O O Si O Si O O Si O O O O O O Si O O O O Si O O O Si Si Si O O Si O O Si O Si O O Si Si O O Si O Si Si O Si Si O O O O O O O O O O O Si O O Si Si Hf O O Hf O Hf Hf O O O O O O Hf O Hf O O O O O Hf Hf O Hf Hf O O Hf Hf O O Hf Hf Hf O O Hf O Hf O O O O O O Hf Hf O O O Hf O Hf O O O O O O O O O O O O Hf O O O Hf Hf O O O Eu Zr Zr Eu O O O O O Zr Zr Eu O O O O Eu O O", "tags": "1110001100010010101011111100111101111010010011000101000010111001101101012222221122122222112122221221112112112121112222121212112111211111211211211111111111111111111111", "positions_angstrom": [[6.426, 3.553, 11.033], [4.812, 4.913, 9.673], [2.285, 7.56, 10.697], [10.055, 2.446, 9.076], [4.059, 4.326, 6.126], [10.076, 6.903, 7.918], [1.081, 0.188, 13.706], [9.413, 3.91, 13.541], [9.13, 8.247, 6.039], [6.52, 6.773, 7.881], [8.006, 0.011, 5.971], [4.583, 9.339, 10.781], [5.602, 4.932, 6.06], [1.937, 6.441, 5.818], [3.05, 6.403, 9.895], [5.473, 0.71, 6.708], [6.743, 6.326, 13.727], [7.048, 4.171, 8.113], [7.561, 7.136, 12.598], [9.766, 10.467, 7.824], [9.575, 9.574, 18.76], [5.569, 8.346, 9.958], [4.531, 0.392, 10.302], [3.706, 1.527, 9.493], [4.972, 2.513, 9.133], [0.912, 7.622, 9.86], [3.003, 5.303, 5.28], [2.064, 6.485, 7.443], [9.572, 10.152, 11.648], [7.679, 5.453, 14.72], [9.62, 5.851, 11.646], [6.006, 7.38, 14.795], [3.913, 1.186, 6.553], [8.692, 7.221, 11.419], [5.942, 3.775, 9.45], [0.554, 0.171, 12.155], [2.077, 7.365, 12.258], [9.46, 9.825, 6.334], [5.764, 5.251, 13.014], [7.665, 1.368, 8.166], [1.809, 9.397, 6.076], [7.98, 7.428, 9.952], [6.841, 5.403, 7.058], [6.835, 9.361, 8.085], [9.208, 0.265, 10.206], [10.337, 4.562, 12.357], [6.793, 7.977, 8.94], [0.389, 10.054, 5.55], [3.007, 0.001, 5.843], [8.732, 4.231, 14.989], [3.948, 2.685, 5.834], [3.264, 5.007, 9.118], [1.074, 7.456, 8.279], [0.328, 6.162, 5.513], [9.141, 1.09, 8.84], [9.542, 6.713, 6.391], [8.002, 2.89, 15.548], [3.537, 4.511, 7.607], [4.009, 3.39, 12.619], [6.271, 2.658, 13.628], [9.602, 8.521, 11.672], [3.166, 1.264, 7.998], [1.465, 8.93, 7.638], [0.24, 3.386, 11.327], [3.062, 8.925, 10.449], [2.218, 7.992, 5.314], [2.251, 1.913, 10.211], [5.634, 3.666, 12.517], [8.254, 5.712, 6.278], [1.824, 4.224, 9.404], [6.946, 0.243, 7.214], [0.96, 2.932, 9.933], [9.855, 8.942, 23.283], [2.851, 2.445, 21.714], [8.1, 4.849, 23.709], [8.104, 1.034, 22.194], [9.85, 2.447, 21.711], [4.602, 1.034, 22.197], [8.247, 0.502, 18.268], [5.994, 7.156, 17.585], [2.852, 7.692, 21.697], [1.103, 10.086, 23.715], [4.58, 9.004, 19.819], [8.106, 10.091, 23.715], [9.854, 5.165, 21.895], [6.354, 8.943, 23.287], [6.352, 10.419, 21.905], [1.105, 6.28, 22.177], [5.721, 4.734, 16.615], [4.632, 6.515, 20.069], [4.6, 10.09, 23.72], [0.555, 7.22, 15.178], [9.858, 7.693, 21.695], [2.854, 3.698, 23.295], [6.353, 3.701, 23.29], [8.101, 2.405, 23.666], [2.876, 2.602, 19.6], [9.852, 3.699, 23.293], [9.855, 10.419, 21.899], [1.345, 3.783, 15.767], [2.583, 3.445, 14.048], [9.58, 3.266, 19.491], [4.604, 2.403, 23.671], [9.59, 2.011, 18.026], [1.706, 2.001, 16.515], [1.103, 1.034, 22.193], [1.1, 10.265, 18.817], [1.265, 6.31, 20.058], [1.103, 7.644, 23.653], [6.143, 7.77, 19.585], [1.104, 4.843, 23.711], [2.869, 7.608, 19.515], [10.377, 9.921, 14.501], [1.132, 8.771, 20.104], [6.353, 5.166, 21.889], [8.106, 7.65, 23.648], [6.348, 2.445, 21.71], [2.855, 5.163, 21.897], [10.101, 7.451, 19.544], [8.104, 6.283, 22.175], [2.765, 9.259, 18.27], [4.605, 4.847, 23.711], [4.465, 3.746, 19.342], [2.853, 8.941, 23.285], [1.17, 1.304, 20.095], [4.47, 6.306, 16.323], [1.099, 2.4, 23.668], [3.081, 6.391, 17.723], [8.33, 10.268, 16.318], [0.449, 7.597, 17.735], [6.355, 7.696, 21.696], [3.499, 7.686, 15.004], [9.823, 5.201, 18.825], [0.774, 0.142, 16.837], [6.262, 10.204, 14.727], [6.69, 9.528, 18.399], [4.607, 7.649, 23.648], [8.046, 6.94, 19.764], [4.536, 10.349, 18.334], [2.853, 10.417, 21.901], [8.008, 1.426, 20.065], [4.572, 1.223, 20.054], [4.604, 6.282, 22.176], [6.763, 8.864, 16.318], [9.495, 4.868, 16.254], [1.259, 4.876, 13.141], [8.381, 0.19, 12.536], [7.995, 0.959, 14.337], [2.024, 6.668, 14.067], [4.398, 9.357, 14.273], [0.964, 5.358, 17.296], [2.97, 1.286, 18.028], [7.682, 3.925, 19.145], [3.336, 5.182, 14.894], [8.433, 7.682, 16.54], [6.182, 1.587, 17.828], [6.116, 2.72, 19.594], [10.142, 8.784, 16.212], [5.696, 2.777, 15.853], [4.777, 9.486, 16.528], [1.439, 3.387, 18.398], [1.243, 1.731, 14.295], [4.876, 9.192, 12.361], [7.823, 5.634, 17.528], [2.572, 10.077, 13.94], [3.523, 2.3, 15.532]]}, "structure_after_r2SCAN": {"cell_angstrom": [10.5, 10.5, 29.0], "elements": "O O Si O Si O Si O O O O Si O Si O O Si O O O O O O Si O O O O Si O O O Si Si Si O O Si O O Si O Si O O Si Si O O Si O Si Si O Si Si O O O O O O O O O O O Si O O Si Si Hf O O Hf O Hf Hf O O O O O O Hf O Hf O O O O O Hf Hf O Hf Hf O O Hf Hf O O Hf Hf Hf O O Hf O Hf O O O O O O Hf Hf O O O Hf O Hf O O O O O O O O O O O O Hf O O O Hf Hf O O O Eu Zr Zr Eu O O O O O Zr Zr Eu O O O O Eu O O", "tags": "1110001100010010101011111100111101111010010011000101000010111001101101012222221122122222112122221221112112112121112222121212112111211111211211211111111111111111111111", "positions_angstrom": [[6.484, 3.713, 10.974], [4.832, 4.998, 9.596], [2.296, 7.612, 10.664], [10.055, 2.446, 9.076], [4.059, 4.326, 6.126], [10.076, 6.903, 7.918], [1.032, 0.421, 13.506], [9.391, 3.974, 13.494], [9.13, 8.247, 6.039], [6.52, 6.773, 7.881], [8.006, 0.011, 5.971], [4.589, 9.372, 10.733], [5.602, 4.932, 6.06], [1.937, 6.441, 5.818], [2.99, 6.327, 10.019], [5.473, 0.71, 6.708], [6.77, 6.515, 13.722], [7.048, 4.171, 8.113], [7.626, 7.275, 12.594], [9.766, 10.467, 7.824], [9.446, 9.847, 18.661], [5.604, 8.357, 9.988], [4.56, 0.422, 10.264], [3.714, 1.558, 9.485], [4.962, 2.571, 9.161], [0.914, 7.635, 9.848], [3.003, 5.303, 5.28], [2.064, 6.485, 7.443], [9.527, 10.126, 11.588], [7.71, 5.62, 14.713], [9.594, 5.868, 11.591], [6.01, 7.562, 14.76], [3.913, 1.186, 6.553], [8.714, 7.257, 11.381], [5.946, 3.837, 9.411], [0.507, 0.25, 11.978], [2.083, 7.577, 12.23], [9.46, 9.825, 6.334], [5.811, 5.443, 12.973], [7.665, 1.368, 8.166], [1.809, 9.397, 6.076], [7.995, 7.435, 9.926], [6.841, 5.403, 7.058], [6.835, 9.361, 8.085], [9.106, 0.252, 10.178], [10.337, 4.621, 12.32], [6.793, 7.977, 8.94], [0.389, 10.054, 5.55], [3.007, 0.001, 5.843], [8.789, 4.402, 14.954], [3.948, 2.685, 5.834], [3.251, 5.02, 9.111], [1.074, 7.456, 8.279], [0.328, 6.162, 5.513], [9.141, 1.09, 8.84], [9.542, 6.713, 6.391], [8.035, 3.117, 15.593], [3.537, 4.511, 7.607], [4.058, 3.649, 12.487], [6.353, 2.868, 13.525], [9.691, 8.514, 11.6], [3.166, 1.264, 7.998], [1.465, 8.93, 7.638], [0.277, 3.442, 11.315], [3.106, 8.924, 10.278], [2.218, 7.992, 5.314], [2.269, 1.943, 10.223], [5.695, 3.877, 12.435], [8.254, 5.712, 6.278], [1.811, 4.216, 9.343], [6.946, 0.243, 7.214], [0.962, 2.942, 9.914], [9.82, 9.32, 23.155], [2.816, 2.822, 21.586], [8.065, 5.226, 23.581], [8.068, 1.412, 22.066], [9.814, 2.824, 21.583], [4.567, 1.412, 22.069], [8.185, 0.846, 18.187], [5.957, 7.464, 17.484], [2.816, 8.07, 21.569], [1.068, 10.464, 23.587], [4.546, 9.351, 19.692], [8.071, 10.468, 23.587], [9.818, 5.543, 21.767], [6.318, 9.321, 23.159], [6.316, 10.797, 21.777], [1.069, 6.658, 22.049], [5.649, 5.007, 16.543], [4.572, 6.9, 19.966], [4.564, 10.468, 23.592], [0.516, 7.526, 15.06], [9.823, 8.07, 21.567], [2.818, 4.076, 23.167], [6.317, 4.079, 23.162], [8.065, 2.782, 23.538], [2.866, 2.983, 19.507], [9.816, 4.077, 23.165], [9.819, 10.797, 21.771], [1.542, 3.701, 15.956], [2.662, 3.693, 13.9], [9.764, 3.66, 19.459], [4.569, 2.78, 23.543], [9.774, 2.132, 18.217], [1.969, 1.86, 16.074], [1.068, 1.411, 22.065], [0.889, 10.659, 18.73], [1.23, 6.739, 19.951], [1.068, 8.022, 23.525], [6.098, 8.101, 19.477], [1.068, 5.22, 23.583], [2.801, 8.067, 19.416], [10.306, 10.291, 14.384], [1.038, 9.165, 19.983], [6.318, 5.544, 21.761], [8.07, 8.028, 23.52], [6.313, 2.823, 21.582], [2.819, 5.541, 21.769], [10.028, 7.806, 19.422], [8.068, 6.661, 22.047], [2.683, 9.793, 18.262], [4.569, 5.225, 23.583], [4.481, 4.08, 19.248], [2.817, 9.319, 23.157], [1.259, 1.613, 20.006], [4.478, 6.605, 16.278], [1.063, 2.777, 23.54], [3.081, 6.817, 17.647], [8.288, 10.569, 16.242], [0.438, 7.952, 17.63], [6.32, 8.073, 21.568], [3.497, 7.906, 14.923], [9.751, 5.667, 18.7], [0.776, 0.315, 16.692], [6.249, 10.404, 14.63], [6.647, 9.829, 18.288], [4.571, 8.027, 23.52], [7.98, 7.27, 19.712], [4.506, 10.723, 18.264], [2.818, 10.795, 21.773], [7.83, 1.596, 19.992], [4.545, 1.569, 19.942], [4.568, 6.66, 22.048], [6.742, 9.168, 16.262], [9.651, 5.077, 16.122], [1.218, 5.041, 13.135], [8.299, 0.043, 12.486], [8.019, 1.173, 14.174], [1.994, 6.897, 14.025], [4.357, 9.609, 14.233], [1.037, 5.639, 17.304], [3.033, 1.826, 17.802], [7.778, 4.128, 18.992], [3.256, 5.38, 14.875], [8.392, 7.977, 16.408], [6.188, 1.858, 17.744], [6.145, 3.051, 19.497], [10.107, 9.061, 16.091], [5.722, 3.009, 15.775], [4.716, 9.8, 16.452], [1.254, 4.04, 18.982], [1.265, 2.006, 13.946], [4.777, 9.287, 12.333], [7.83, 5.904, 17.393], [2.484, 10.299, 13.927], [3.679, 2.315, 15.05]]}, "run_times": ["melt and quench of 2 cells with the learned potential PET-MAD, 64 runs (166 atoms): 3,130 to 5,239 s each on 4 vCPUs (AMD EPYC, Intel Xeon).", "r²SCAN relaxation in VASP, 128 runs (166 atoms): 823 to 12,157 s each on 16 vCPUs (AMD EPYC, Intel Xeon).", "HSE06 single point in VASP, 4 runs (166 atoms): 1,653 to 2,322 s each on 16 vCPUs (AMD EPYC, Intel Xeon)."]}